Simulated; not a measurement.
{"formula": "K5TlBr6", "space_group": "C2/m", "property": "orbital make-up of the electronic states", "method": {"name": "r²SCAN+rVV10, with Löwdin's projections of the states", "program": "our DFT code", "known_error": "In our tests on 61 crystals, our DFT code and VASP agreed within 0.05 eV on a centre and 1 point on a share nine times in ten, but another choice of orbitals often changes a share by 10 to 60% of itself, and typically moves a centre by 0.1 eV, or by 0.3 for an early metal's d and 0.7 for a metal's p."}, "notes": ["Our DFT code projects the states on free atoms' orbitals, made orthogonal by Löwdin's method, and our own script averages over energy, so counts and shares are approximate.", "A shell's centre is the mean energy of the middle 80% of its filled states, over all its element's atoms, and its marks are the means around their 10% and 90% points. Its count includes its share of the bonds, so a formally empty shell has one too.", "Energies are from the valence-band top, and states are counted down to −17 eV. A shell may have gaps between its marks, so its centre is a mean and needn't be a level. Weight in a distant band can pull a mark far out, and the centre too.", "The shares of the highest filled and the lowest empty state are means over any states that are degenerate with them. Those within 0.3 eV can differ, since a flatter band nearby can outweigh that state.", "These states are calculated without spin–orbit coupling, which would split Br 4p and Tl 6p.", "The remaining notes are on the crystal's structure and ground state.", "Without spin–orbit coupling, the gap in r²SCAN+rVV10 of a halide of Tl or Pb is typically about 10% too narrow.", "With spin–orbit coupling a gap in r²SCAN+rVV10 is usually too narrow, so it needn't be nearer the real one than the gap without."], "caution": "Some of these results are doubtful; see the notes after them.", "values": {"filled_shells": {"K 3p": {"electrons_per_atom": 6.0, "centre_eV": -12.15, "lower_mark_eV": -12.3, "upper_mark_eV": -12.0}, "Tl 6s": {"electrons_per_atom": 1.9, "centre_eV": -3.21, "lower_mark_eV": -4.1, "upper_mark_eV": -0.1}, "Tl 6p": {"electrons_per_atom": 0.8, "centre_eV": null, "lower_mark_eV": null, "upper_mark_eV": -1.3}, "Br 4p": {"electrons_per_atom": 5.7, "centre_eV": -1.25, "lower_mark_eV": -1.8, "upper_mark_eV": -0.8}}, "shares_within_0.3_eV_of_the_valence_band_top_percent": {"Br 4p": 71, "Tl 6s": 26, "the rest": 3}, "shares_within_0.3_eV_of_the_conduction_band_bottom_percent": {"Tl 6p": 50, "Br 4p": 8, "Tl 6s": 1, "the rest": 41}, "shares_of_the_highest_filled_state_percent": {"Br 4p": 72, "Tl 6s": 26, "the rest": 2}, "shares_of_the_lowest_empty_state_percent": {"Tl 6p": 48, "Br 4p": 7, "the rest": 45}}, "structure": {"cell": {"a": 8.028, "b": 13.898, "c": 8.022, "beta": 109.48}, "sites": [["K", "2a", 0, 0, 0], ["K", "4g", 0, 0.3353, 0], ["K", "4h", 0, 0.1671, 0.5], ["Tl", "2d", 0, 0.5, 0.5], ["Br", "4i", 0.2465, 0, 0.7512], ["Br", "8j", 0.2473, 0.1685, 0.2475]], "relaxed_in": "r²SCAN+rVV10", "starting_structure": "a calculated one from the Alexandria database"}, "ground_state": {"method": "r²SCAN+rVV10", "program": "our DFT code", "energy_above_hull_meV_per_atom": 5, "magnetic_order": "none"}, "notes_on_the_results": {"notes": ["Part of Tl 6p lies far down, among the s bands, which pull its lower mark down to −13.5 eV, and can pull its centre too, which comes out at −3.34 eV, so neither is given as a value.", "The highest energy at which K 3p holds most of the states is −11.90 eV, and the next band begins 2.25 eV above that.", "The rest of the states lies in shells that aren't named, such as most elements' outer s, or in no orbital, as between the atoms. At the conduction-band bottom it is so large that the named shells are a poor description. Most metals' empty p shells aren't projected on, so their neighbours' counts and shares take in part of that weight."]}, "run_times": {"this_property": ["Our DFT code, r²SCAN+rVV10 single point with density of states (12 atoms, 4×4×4 k-mesh, 648-point k-mesh for the density of states): 42 s on 16 vCPUs (Intel Xeon)."]}}